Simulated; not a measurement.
{"material": "amorphous SiO₂/largely crystalline HfO₂ with an oxide layer of 50% Al and 50% Ce, at 10.9×10¹⁴ cations/cm²", "family": "thinner and thicker dipole layers between amorphous silica and largely crystalline hafnia", "design": {"dopant": "Al", "codopant": "Ce", "share": 50, "cations": 12}, "added_cations_1e14_per_cm2": {"Al": 5.44, "Ce": 5.44}, "method": "Learned potentials made this structure. NEP89 quenched the two films, and PET-MAD relaxed them, and then, with every mass set to 25 u, melted the middle of the stack at 5000 K, held it at 3200 K for 4.5 ps, cooled it to 1400 K in 9 ps and then to 100 K, and relaxed it. r²SCAN at 500 eV (PAW, Γ point, dipole correction) then relaxed it for up to 12 steps, towards 0.12 eV/Å. Atoms tagged 0 stayed where the potentials put them, and those tagged 2 moved as one body. The undoped stacks' and crystalline oxides' values were calculated beforehand in the DFT code, with the same PAW files. A threshold shift is the vacuum step of a blank, which is the same stack with a layer of HfO₂, less this stack's. The blank's layer has as many cations as this one. What HSE06 adds to the blank is taken from a blank with eight. No cell was tested for whether bonds still join the silica to the hafnia.", "check_against_measurements": "At this dose the method failed its check. With La, Al and Y, mean shifts from the blank were 0.37 V off, where predicting no shift gives 0.29, though the three came out in the measured order. From the stack with no layer, which wasn't the check's zero, they were 0.20 V off. The measured values were interpolated or scaled from other doses, and the other elements and quantities are unchecked at this one. Measured with Al alone, in other stacks: +40 mV for each 10¹⁴/cm² (Suarez-Segovia et al., IEEE Electron Device Letters), and +0.12 V for 0.56 nm of its oxide (Zheng et al., IEEE Transactions on Electron Devices, 2022). No measured shift was compared for Ce.", "limits": "There is no silicon channel, gate metal or fixed charge, and the layer was put at the interface by hand. The potentials have no explicit long-range electrostatics. PET-MAD's energies favour large dipoles more than r²SCAN's do, so it probably exaggerates differences between layers. The slab's free faces can set its gap. The melt's height is fixed by an assumed volume for each oxide, which the added thickness mostly repeats.", "note": "This is one small glass. Its step scatters from glass to glass by 0.6 to 1.2 V, depending on the layer, so only the mean of many is a prediction. A state's shares are as the DFT code divides it among the atoms, and another division would give other shares.", "zero_of_the_shifts": "The blank only adds HfO₂ to HfO₂, which should shift nothing, yet its vacuum step lies 0.41 ± 0.05 V from that of the stack with no layer, for an unknown cause. So the zero of these shifts is unsure by about that much, and those from the blank were mostly more negative than the measured ones.", "threshold_shift_of_all_cells_V": {"mean": -0.475, "standard_error": 0.065, "cells": 122, "mean_from_the_stack_with_no_layer": -0.058}, "r2SCAN": {"vacuum_step_hafnia_less_silica_eV": -1.788, "slab_gap_eV": 1.458, "highest_filled_state_shares": {"O": 0.94, "Si": 0.01, "Hf": 0.04, "Ce": 0.01, "Al": 0.0}, "lowest_empty_state_shares": {"O": 0.03, "Si": 0.0, "Hf": 0.0, "Ce": 0.97, "Al": 0.0}, "threshold_shift_V": 1.694, "largest_force_left_eV_per_angstrom": 0.764, "dopants": {"Al": {"effective_coordination_number": 4.26, "oxygen_bond_angstrom": 1.792, "share_of_its_oxygens_on_Si": 0.25, "share_of_its_oxygens_on_Hf": 0.6}, "Ce": {"effective_coordination_number": 4.87, "oxygen_bond_angstrom": 2.219, "share_of_its_oxygens_on_Si": 0.46, "share_of_its_oxygens_on_Hf": 0.46}}, "Si_O_Si_bridges": 40, "oxygens_on_one_Si": 16, "O_O_bonds": 0}, "HSE06_on_that_structure": {"vacuum_step_hafnia_less_silica_eV": -1.929, "slab_gap_eV": 2.99}, "structure_from_the_learned_potentials": {"cell_angstrom": [10.5, 10.5, 30.0], "elements": "O O O O Si O O Si O O O Si O O Si O O Si O O O O O O O O O O Si O Si O Si O O Si O Si O O O O Si O Si O O Si O O Si Si Si O O Si O O O O O Si Si O Si Si O Si Si Si O O O O O O O O O O O Hf Hf O Hf Hf O O O O O O O O O O O O O Hf O Hf O Hf O O O Hf O O O O Hf O O O O O Hf O Hf O Hf Hf Hf Hf Hf Hf Hf Hf O O O Hf Hf O O Hf O O O Hf O Hf O Ce Ce Al Al O O O Ce O O O Al O Al O O O O O Al O O O O O Ce O Al Ce O Ce O", "tags": "101111010100111100110011010010011000100010010101010101110000000101001001112111112221212111222121222222121211122211112212112111112122122222221112111111111111111111111111111111111", "positions_angstrom": [[1.315, 2.109, 9.615], [8.316, 8.392, 5.371], [3.779, 3.381, 11.663], [1.44, 0.367, 12.347], [0.713, 9.834, 11.362], [2.639, 2.358, 14.229], [6.318, 6.711, 5.192], [4.842, 2.19, 11.357], [1.421, 1.264, 5.446], [6.359, 2.738, 11.216], [6.534, 1.057, 5.871], [5.37, 5.598, 5.884], [6.012, 10.126, 10.407], [4.11, 5.213, 9.707], [8.458, 6.107, 11.767], [1.687, 4.56, 10.336], [9.181, 1.003, 5.512], [1.27, 0.757, 8.743], [7.172, 0.223, 20.521], [9.708, 9.606, 11.92], [0.269, 9.429, 5.647], [5.67, 9.144, 5.679], [7.299, 7.207, 12.292], [3.176, 7.446, 9.0], [2.613, 5.385, 7.487], [3.432, 9.834, 9.817], [7.86, 4.992, 8.048], [8.038, 2.604, 7.229], [3.156, 4.753, 10.988], [3.978, 0.631, 5.647], [2.709, 4.539, 6.103], [8.909, 6.038, 10.178], [3.111, 8.356, 10.349], [3.137, 3.019, 6.4], [5.168, 0.045, 7.944], [8.206, 8.943, 8.271], [0.745, 10.133, 9.757], [0.126, 0.5, 6.03], [1.202, 4.577, 5.51], [2.591, 0.856, 7.816], [0.525, 2.966, 12.024], [9.595, 8.329, 7.692], [6.825, 8.054, 5.953], [4.061, 7.968, 11.574], [2.78, 1.459, 6.315], [4.452, 1.661, 9.891], [8.992, 4.563, 5.709], [7.132, 3.292, 12.538], [10.44, 6.802, 5.718], [5.24, 0.917, 15.152], [10.389, 5.257, 6.191], [9.906, 7.01, 14.286], [3.793, 6.082, 8.328], [9.704, 6.515, 12.737], [9.714, 3.663, 9.769], [4.889, 0.052, 13.81], [3.939, 5.173, 5.215], [8.042, 10.459, 7.706], [7.034, 8.044, 7.582], [0.086, 0.824, 7.642], [4.993, 6.322, 7.284], [9.786, 8.22, 6.077], [7.77, 4.099, 6.699], [8.237, 8.828, 9.842], [9.235, 4.966, 8.918], [4.79, 0.14, 9.486], [6.305, 4.276, 6.04], [5.329, 0.082, 6.321], [0.648, 3.303, 10.475], [7.97, 1.132, 6.594], [10.423, 5.112, 7.826], [1.656, 8.427, 11.23], [2.584, 5.225, 15.511], [6.829, 0.266, 17.804], [5.875, 6.975, 24.754], [7.84, 5.505, 20.079], [4.694, 3.554, 21.149], [7.188, 3.211, 20.847], [4.985, 9.02, 19.015], [9.014, 9.373, 17.236], [8.638, 1.724, 22.991], [1.918, 8.721, 24.38], [4.504, 10.472, 23.281], [2.125, 3.409, 20.386], [9.751, 3.474, 23.281], [5.971, 5.122, 20.638], [5.916, 5.218, 22.798], [7.345, 3.107, 18.101], [10.316, 8.927, 19.16], [4.478, 6.984, 14.219], [8.317, 6.97, 24.806], [3.065, 10.472, 24.804], [3.388, 5.222, 22.992], [4.358, 1.698, 19.307], [0.624, 6.974, 24.752], [10.154, 4.973, 18.987], [5.875, 3.471, 24.755], [0.667, 8.72, 22.795], [3.065, 3.471, 24.808], [1.917, 5.221, 24.38], [8.316, 10.471, 24.804], [7.17, 8.72, 24.381], [6.079, 9.439, 13.488], [1.918, 1.719, 24.38], [0.192, 7.105, 17.541], [0.666, 5.222, 22.794], [4.697, 10.415, 21.15], [1.021, 8.605, 20.759], [5.241, 6.971, 21.089], [3.388, 1.723, 22.991], [8.64, 8.721, 22.991], [8.637, 5.223, 22.99], [9.054, 6.88, 19.012], [7.881, 3.113, 15.655], [5.246, 4.853, 18.725], [7.944, 6.122, 17.576], [8.316, 3.473, 24.808], [5.916, 1.714, 22.798], [6.648, 4.754, 16.998], [0.665, 1.713, 22.796], [3.488, 3.595, 18.765], [7.74, 8.37, 19.655], [7.168, 1.72, 24.382], [6.058, 8.806, 20.685], [6.575, 1.81, 16.416], [1.097, 5.266, 20.491], [5.807, 1.754, 20.739], [6.391, 7.409, 14.271], [4.502, 3.473, 23.284], [8.661, 3.582, 19.566], [3.065, 6.971, 24.805], [5.916, 8.719, 22.798], [10.054, 10.415, 21.15], [9.754, 10.472, 23.279], [7.168, 5.221, 24.382], [3.388, 8.722, 22.991], [0.625, 3.474, 24.75], [4.503, 6.974, 23.281], [5.875, 10.473, 24.754], [0.624, 10.472, 24.752], [3.96, 10.459, 17.399], [8.606, 10.288, 19.16], [10.074, 6.937, 20.976], [9.754, 6.972, 23.279], [10.025, 5.704, 15.255], [2.512, 0.954, 15.944], [0.909, 5.13, 16.784], [3.803, 10.448, 19.268], [5.52, 9.579, 17.382], [7.899, 4.66, 12.196], [5.865, 3.632, 13.538], [2.241, 5.209, 18.655], [0.843, 1.635, 20.5], [2.115, 6.99, 20.718], [10.065, 3.486, 21.136], [8.104, 2.122, 13.043], [8.857, 1.965, 14.624], [3.032, 5.596, 12.381], [1.158, 1.896, 13.224], [6.368, 8.675, 16.092], [3.489, 9.818, 14.205], [9.507, 1.65, 19.137], [2.287, 2.7, 17.466], [8.583, 8.004, 14.73], [0.2, 8.845, 17.383], [0.08, 1.779, 14.624], [0.809, 7.821, 14.37], [5.126, 3.347, 16.461], [6.375, 5.71, 15.278], [2.192, 10.193, 20.013], [7.595, 9.584, 11.655], [1.269, 10.01, 16.734], [8.024, 9.375, 15.814], [4.094, 4.327, 14.345], [4.762, 1.052, 12.523], [2.748, 7.736, 13.32], [7.989, 0.555, 15.328]]}, "structure_after_r2SCAN": {"cell_angstrom": [10.5, 10.5, 30.0], "elements": "O O O O Si O O Si O O O Si O O Si O O Si O O O O O O O O O O Si O Si O Si O O Si O Si O O O O Si O Si O O Si O O Si Si Si O O Si O O O O O Si Si O Si Si O Si Si Si O O O O O O O O O O O Hf Hf O Hf Hf O O O O O O O O O O O O O Hf O Hf O Hf O O O Hf O O O O Hf O O O O O Hf O Hf O Hf Hf Hf Hf Hf Hf Hf Hf O O O Hf Hf O O Hf O O O Hf O Hf O Ce Ce Al Al O O O Ce O O O Al O Al O O O O O Al O O O O O Ce O Al Ce O Ce O", "tags": "101111010100111100110011010010011000100010010101010101110000000101001001112111112221212111222121222222121211122211112212112111112122122222221112111111111111111111111111111111111", "positions_angstrom": [[1.27, 2.082, 9.64], [8.316, 8.392, 5.371], [3.98, 3.402, 11.616], [1.649, 0.498, 12.332], [0.95, 9.897, 11.4], [2.779, 2.551, 14.23], [6.318, 6.711, 5.192], [5.059, 2.228, 11.235], [1.421, 1.264, 5.446], [6.567, 2.79, 11.005], [6.534, 1.057, 5.871], [5.37, 5.598, 5.884], [6.251, 10.336, 10.331], [4.192, 5.2, 9.664], [8.713, 6.101, 11.64], [1.776, 4.51, 10.233], [9.181, 1.003, 5.512], [1.27, 0.757, 8.743], [8.079, -0.252, 19.931], [9.954, 9.664, 11.97], [0.269, 9.429, 5.647], [5.67, 9.144, 5.679], [7.527, 7.123, 12.112], [3.191, 7.452, 9.004], [2.613, 5.385, 7.487], [3.649, 9.826, 9.938], [7.86, 4.992, 8.048], [8.038, 2.604, 7.229], [3.23, 4.705, 10.888], [3.978, 0.631, 5.647], [2.709, 4.539, 6.103], [9.058, 6.12, 10.061], [3.271, 8.335, 10.365], [3.137, 3.019, 6.4], [5.168, 0.045, 7.944], [8.206, 8.943, 8.271], [0.923, 10.085, 9.774], [0.126, 0.5, 6.03], [1.202, 4.577, 5.51], [2.591, 0.856, 7.816], [0.645, 3.057, 12.037], [9.595, 8.329, 7.692], [6.825, 8.054, 5.953], [4.25, 7.784, 11.501], [2.78, 1.459, 6.315], [4.536, 1.721, 9.811], [8.992, 4.563, 5.709], [7.393, 3.263, 12.334], [10.44, 6.802, 5.718], [5.445, 0.733, 14.909], [10.389, 5.257, 6.191], [10.082, 6.817, 14.124], [3.793, 6.082, 8.328], [10.014, 6.539, 12.525], [9.722, 3.681, 9.806], [5.124, -0.079, 13.537], [3.939, 5.173, 5.215], [8.042, 10.459, 7.706], [7.034, 8.044, 7.582], [0.086, 0.824, 7.642], [4.993, 6.322, 7.284], [9.786, 8.22, 6.077], [7.77, 4.099, 6.699], [8.326, 8.833, 9.848], [9.235, 4.966, 8.918], [4.925, 0.188, 9.488], [6.305, 4.276, 6.04], [5.329, 0.082, 6.321], [0.675, 3.32, 10.468], [7.97, 1.132, 6.594], [10.423, 5.112, 7.826], [1.882, 8.485, 11.336], [2.752, 5.292, 15.074], [7.36, -0.416, 17.245], [6.777, 6.528, 24.095], [8.688, 5.081, 19.616], [5.569, 3.129, 20.39], [8.148, 2.851, 20.574], [5.568, 8.432, 18.623], [9.708, 9.042, 16.692], [9.539, 1.277, 22.333], [2.819, 8.274, 23.721], [5.406, 10.025, 22.622], [2.987, 3.062, 20.105], [10.653, 3.027, 22.622], [6.821, 4.75, 20.083], [6.817, 4.771, 22.139], [7.54, 2.388, 18.123], [11.181, 8.356, 18.445], [4.733, 6.722, 13.981], [9.218, 6.523, 24.147], [3.967, 10.024, 24.146], [4.29, 4.775, 22.334], [5.246, 1.224, 18.728], [1.526, 6.526, 24.093], [10.904, 4.453, 18.431], [6.777, 3.024, 24.097], [1.569, 8.273, 22.136], [3.967, 3.024, 24.149], [2.818, 4.774, 23.721], [9.218, 10.024, 24.145], [8.071, 8.273, 23.722], [6.266, 9.297, 13.205], [2.819, 1.272, 23.721], [0.766, 6.525, 16.963], [1.567, 4.775, 22.135], [5.612, 10.049, 20.524], [1.848, 8.167, 20.069], [6.081, 6.558, 20.526], [4.29, 1.276, 22.333], [9.541, 8.274, 22.332], [9.538, 4.775, 22.331], [9.84, 6.403, 18.501], [8.033, 2.762, 15.554], [5.92, 4.706, 18.248], [8.732, 5.307, 17.143], [9.218, 3.026, 24.149], [6.817, 1.266, 22.139], [7.107, 4.38, 16.582], [1.567, 1.266, 22.137], [4.387, 3.181, 18.397], [8.544, 7.898, 19.02], [8.07, 1.273, 23.723], [6.915, 8.387, 20.084], [6.79, 1.348, 16.348], [1.918, 4.827, 19.869], [6.851, 1.387, 19.997], [6.664, 7.179, 13.992], [5.404, 3.026, 22.625], [9.381, 3.126, 19.077], [3.967, 6.524, 24.147], [6.818, 8.272, 22.139], [10.857, 9.921, 20.409], [10.656, 10.025, 22.62], [8.07, 4.774, 23.723], [4.29, 8.274, 22.332], [1.527, 3.026, 24.091], [5.405, 6.526, 22.622], [6.777, 10.026, 24.095], [1.526, 10.025, 24.093], [4.512, 9.976, 17.081], [9.643, 9.789, 18.722], [10.905, 6.478, 20.354], [10.655, 6.525, 22.62], [10.293, 5.381, 14.792], [3.072, 0.667, 15.85], [1.217, 4.55, 16.23], [4.595, 10.037, 18.95], [5.94, 9.002, 17.031], [8.221, 4.619, 12.088], [6.156, 3.553, 13.366], [2.932, 4.546, 17.99], [1.745, 1.324, 19.728], [2.936, 6.545, 19.963], [10.889, 3.018, 20.484], [8.306, 2.014, 12.802], [9.009, 1.759, 14.407], [3.064, 5.529, 12.279], [1.328, 2.001, 13.23], [6.685, 8.269, 15.698], [3.731, 9.663, 13.891], [10.26, 1.261, 18.501], [2.756, 1.743, 17.764], [8.744, 7.725, 14.515], [0.792, 8.236, 16.361], [0.217, 1.889, 14.589], [0.829, 7.759, 14.552], [5.317, 2.908, 16.458], [6.645, 5.506, 15.089], [2.987, 9.821, 19.607], [7.848, 9.776, 11.601], [1.937, 9.542, 16.191], [8.301, 9.168, 15.664], [4.256, 4.25, 13.996], [4.997, 1.066, 12.38], [3.0, 7.591, 13.292], [8.206, 0.284, 14.958]]}, "run_times": ["melt and quench of 2 cells with the learned potential PET-MAD, 64 runs (177 atoms): 2,208 to 4,843 s each on 4 vCPUs (AMD EPYC, Intel Xeon).", "r²SCAN relaxation, 127 runs (177 atoms): 506 to 12,526 s each on 16 vCPUs (AMD EPYC, Intel Xeon).", "HSE06 single point, 4 runs (177 atoms): 598 to 713 s each on 16 vCPUs (AMD EPYC).", "r²SCAN relaxation, with no result as it passed its time limit: 21,604 s on 16 vCPUs (AMD EPYC)."]}